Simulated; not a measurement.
{"formula": "C16H28Co2N2O22P4", "space_group": "P-1", "property": "electric field gradients and quadrupole couplings", "method": {"name": "r²SCAN+rVV10", "program": "dft", "known_error": "In our tests on 74 crystals, none a known magnet or with a U, 83 quadrupole couplings lay typically 10% from the measured ones, but small ones can be far off, and in four salts with nearly degenerate d orbitals Fe's Mössbauer splittings were mostly 1.6 to 3 times too large."}, "notes": ["The gradients are for atoms at rest. Vzz is the tensor's principal value of largest size. A coupling is the size of eQVzz/h, for the isotope's tabulated quadrupole moment Q (Stone, IAEA, INDC(NDS)-0833, 2021). A site's number counts its element's sites in the structure's order.", "The gradients are those of the magnetic state, whose order, uneven filling of the orbitals or slight distortion can give a site a gradient or an asymmetry that the structure's symmetry forbids. Where it makes a site's atoms differ, the largest is given. An NQR line leaves out the hyperfine field of that order, which would split it.", "Our tests had no ²H, and no ¹⁴N in a molecule. Where water or a CH₃, NH₃ or NH₄ group turns, a measured coupling is an average, and can be far smaller.", "The remaining notes are on the crystal's structure and ground state.", "Without a U, the gap in r²SCAN+rVV10 of a compound with moments on an open d shell can be several times too narrow.", "r²SCAN+rVV10 can choose the wrong magnetic order, or give one to a crystal that really has none."], "caution": "Some of these results are doubtful; see the notes after them.", "values": {"sites": {"N": {"Vzz_1e21_V_per_m2": 2.0, "asymmetry": 0.35, "isotope": "14N", "quadrupole_coupling_size_MHz": 0.99, "highest_NQR_line_MHz": 0.83}, "H1": {"Vzz_1e21_V_per_m2": 2.71, "asymmetry": 0.03, "isotope": "2H", "quadrupole_coupling_size_MHz": 0.187, "highest_NQR_line_MHz": 0.142}, "H2": {"Vzz_1e21_V_per_m2": 3.35, "asymmetry": 0.08, "isotope": "2H", "quadrupole_coupling_size_MHz": 0.231, "highest_NQR_line_MHz": 0.178}, "H3": {"Vzz_1e21_V_per_m2": 2.65, "asymmetry": 0.17, "isotope": "2H", "quadrupole_coupling_size_MHz": 0.183, "highest_NQR_line_MHz": 0.145}, "H4": {"Vzz_1e21_V_per_m2": 3.1, "asymmetry": 0.1, "isotope": "2H", "quadrupole_coupling_size_MHz": 0.214, "highest_NQR_line_MHz": 0.166}, "H5": {"Vzz_1e21_V_per_m2": 2.67, "asymmetry": 0.04, "isotope": "2H", "quadrupole_coupling_size_MHz": 0.184, "highest_NQR_line_MHz": 0.14}, "H6": {"Vzz_1e21_V_per_m2": 2.82, "asymmetry": 0.07, "isotope": "2H", "quadrupole_coupling_size_MHz": 0.195, "highest_NQR_line_MHz": 0.15}, "H7": {"Vzz_1e21_V_per_m2": 2.74, "asymmetry": 0.09, "isotope": "2H", "quadrupole_coupling_size_MHz": 0.189, "highest_NQR_line_MHz": 0.146}, "H8": {"Vzz_1e21_V_per_m2": 2.8, "asymmetry": 0.1, "isotope": "2H", "quadrupole_coupling_size_MHz": 0.194, "highest_NQR_line_MHz": 0.15}, "H9": {"Vzz_1e21_V_per_m2": 3.43, "asymmetry": 0.15, "isotope": "2H", "quadrupole_coupling_size_MHz": 0.237, "highest_NQR_line_MHz": 0.187}, "H10": {"Vzz_1e21_V_per_m2": 2.81, "asymmetry": 0.04, "isotope": "2H", "quadrupole_coupling_size_MHz": 0.195, "highest_NQR_line_MHz": 0.148}, "H11": {"Vzz_1e21_V_per_m2": 2.93, "asymmetry": 0.06, "isotope": "2H", "quadrupole_coupling_size_MHz": 0.202, "highest_NQR_line_MHz": 0.155}, "H12": {"Vzz_1e21_V_per_m2": 4.04, "asymmetry": 0.1, "isotope": "2H", "quadrupole_coupling_size_MHz": 0.279, "highest_NQR_line_MHz": 0.216}, "H13": {"Vzz_1e21_V_per_m2": 1.8, "asymmetry": 0.09, "isotope": "2H", "quadrupole_coupling_size_MHz": 0.124, "highest_NQR_line_MHz": 0.096}, "H14": {"Vzz_1e21_V_per_m2": 3.69, "asymmetry": 0.11, "isotope": "2H", "quadrupole_coupling_size_MHz": 0.255, "highest_NQR_line_MHz": 0.198}, "Co": {"Vzz_1e21_V_per_m2": 9.71, "asymmetry": 0.72, "Vzz_axis": "at 53° to its shortest bond (to O)", "isotope": "59Co", "quadrupole_coupling_size_MHz": 98.6, "highest_NQR_line_MHz": 20.0}, "C1": {"Vzz_1e21_V_per_m2": 4.18, "asymmetry": 0.14}, "C2": {"Vzz_1e21_V_per_m2": -1.12, "asymmetry": 0.9}, "C3": {"Vzz_1e21_V_per_m2": 2.87, "asymmetry": 0.1}, "C4": {"Vzz_1e21_V_per_m2": 3.2, "asymmetry": 0.36}, "C5": {"Vzz_1e21_V_per_m2": -3.22, "asymmetry": 0.78}, "C6": {"Vzz_1e21_V_per_m2": -3.53, "asymmetry": 0.78}, "C7": {"Vzz_1e21_V_per_m2": 3.01, "asymmetry": 0.1}, "C8": {"Vzz_1e21_V_per_m2": 3.54, "asymmetry": 0.34}, "P1": {"Vzz_1e21_V_per_m2": 3.25, "asymmetry": 0.55}, "P2": {"Vzz_1e21_V_per_m2": 3.08, "asymmetry": 0.3}, "O1": {"Vzz_1e21_V_per_m2": -11.2, "asymmetry": 0.96, "isotope": "17O", "quadrupole_coupling_size_MHz": 6.93, "highest_NQR_line_MHz": 1.84}, "O2": {"Vzz_1e21_V_per_m2": 7.81, "asymmetry": 0.26, "isotope": "17O", "quadrupole_coupling_size_MHz": 4.84, "highest_NQR_line_MHz": 1.43}, "O3": {"Vzz_1e21_V_per_m2": 8.26, "asymmetry": 0.18, "isotope": "17O", "quadrupole_coupling_size_MHz": 5.11, "highest_NQR_line_MHz": 1.52}, "O4": {"Vzz_1e21_V_per_m2": 7.78, "asymmetry": 0.27, "isotope": "17O", "quadrupole_coupling_size_MHz": 4.82, "highest_NQR_line_MHz": 1.43}, "O5": {"Vzz_1e21_V_per_m2": 8.4, "asymmetry": 0.52, "isotope": "17O", "quadrupole_coupling_size_MHz": 5.2, "highest_NQR_line_MHz": 1.49}, "O6": {"Vzz_1e21_V_per_m2": -16.6, "asymmetry": 0.98, "isotope": "17O", "quadrupole_coupling_size_MHz": 10.3, "highest_NQR_line_MHz": 2.73}, "O7": {"Vzz_1e21_V_per_m2": 11.5, "asymmetry": 0.77, "isotope": "17O", "quadrupole_coupling_size_MHz": 7.13, "highest_NQR_line_MHz": 1.96}, "O8": {"Vzz_1e21_V_per_m2": -10.9, "asymmetry": 0.74, "isotope": "17O", "quadrupole_coupling_size_MHz": 6.76, "highest_NQR_line_MHz": 1.87}, "O9": {"Vzz_1e21_V_per_m2": -10.8, "asymmetry": 0.63, "isotope": "17O", "quadrupole_coupling_size_MHz": 6.68, "highest_NQR_line_MHz": 1.88}, "O10": {"Vzz_1e21_V_per_m2": 10.3, "asymmetry": 0.56, "isotope": "17O", "quadrupole_coupling_size_MHz": 6.35, "highest_NQR_line_MHz": 1.81}, "O11": {"Vzz_1e21_V_per_m2": -13.6, "asymmetry": 0.85, "isotope": "17O", "quadrupole_coupling_size_MHz": 8.4, "highest_NQR_line_MHz": 2.28}}}, "structure": {"cell": {"a": 7.074, "b": 9.157, "c": 11.841, "alpha": 92.11, "beta": 109.42, "gamma": 109.62}, "sites": [["N", "2i", 0.0305, 0.3935, 0.1381], ["H", "2i", 0.0095, 0.987, 0.1573], ["H", "2i", -0.0112, 0.5178, 0.3913], ["H", "2i", 0.0172, 0.4473, 0.2119], ["H", "2i", 0.2044, 0.6446, 0.6796], ["H", "2i", 0.2708, 0.1157, 0.9175], ["H", "2i", 0.2421, 0.9307, 0.0698], ["H", "2i", 0.2718, 0.7747, 0.9006], ["H", "2i", 0.281, 0.0348, 0.4579], ["H", "2i", 0.3008, 0.3997, 0.7205], ["H", "2i", 0.3376, 0.5549, 0.1781], ["H", "2i", 0.4023, 0.4052, 0.0227], ["H", "2i", 0.4691, 0.881, 0.7404], ["H", "2i", 0.4095, 0.8193, 0.2496], ["H", "2i", 0.4419, 0.2456, 0.2823], ["Co", "2i", 0.1015, 0.2733, 0.4563], ["C", "2i", 0.0824, 0.2267, 0.9615], ["C", "2i", 0.1171, 0.1298, 0.8713], ["C", "2i", 0.11, 0.8241, 0.0169], ["C", "2i", 0.1306, 0.1983, 0.756], ["C", "2i", 0.1316, 0.7398, 0.9263], ["C", "2i", 0.2172, 0.4475, 0.1199], ["C", "2i", 0.2477, 0.3648, 0.0327], ["C", "2i", 0.5012, 0.5344, 0.5604], ["P", "2i", 0.1336, 0.8016, 0.3446], ["P", "2i", 0.2297, 0.075, 0.6807], ["O", "2i", 0.047, 0.5866, 0.6528], ["O", "2i", 0.0944, 0.7228, 0.4496], ["O", "2i", 0.0963, 0.9061, 0.6765], ["O", "2i", 0.2186, 0.7205, 0.2713], ["O", "2i", 0.2369, 0.1291, 0.5621], ["O", "2i", 0.2817, 0.3568, 0.7922], ["O", "2i", 0.2914, 0.9786, 0.3876], ["O", "2i", 0.3407, 0.4641, 0.588], ["O", "2i", 0.3389, 0.3459, 0.3782], ["O", "2i", 0.4647, 0.1063, 0.7718], ["O", "2i", 0.4726, 0.7798, 0.7597]], "relaxed_in": "r²SCAN+rVV10", "starting_structure": "a measured one from the Crystallography Open Database"}, "ground_state": {"method": "r²SCAN+rVV10", "program": "dft", "energy_above_hull_meV_per_atom": 158, "magnetic_order": "antiferromagnetic"}, "notes_on_the_results": {"notes": ["By Löwdin's projections, Co's d orbitals hold 7.25 electrons, and dxy + dx²−y² − (dxz + dyz)/2 − dz² is +0.36, with z along the axis of Vzz. These counts move charge from anions to cations, so they compare only between sites with like neighbours, and to about 0.03 electron. A positive imbalance makes Vzz more positive, but uneven p orbitals, which aren't counted, often outweigh it.", "Where the asymmetry is near 1, Vzz's sign and axis say little.", "The remaining notes are on the crystal's structure and ground state.", "Its volume ends 5% smaller than in the measured structure from which it began. The calculation leaves out thermal and zero-point expansion."]}, "run_times": {"this_property": ["r²SCAN+rVV10 single point with electric field gradients (74 atoms, 72 k-points, spin-polarised): 7.2 min on 16 vCPUs (AMD EPYC).", "r²SCAN+rVV10 single point (74 atoms, 72 k-points, spin-polarised): 7.8 min on 16 vCPUs (AMD EPYC).", "Together these used 4.0 vCPU-hours."]}}